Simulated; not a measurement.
{"formula": "Cs2BeHfTe4", "space_group": "Fddd", "property": "relaxed structure and formation energy", "method": {"name": "r²SCAN+rVV10", "program": "dft"}, "notes": ["A learned potential took the relaxation's first steps, and DFT finished it. No distortion of lower symmetry was looked for, except any that an order of spins or orbitals brings, so the crystal may be unstable against one.", "The values with spin–orbit coupling rest on a further run, with no atom moved. All the others leave it out.", "The hull is built from a list of measured and predicted phases of these elements, in the same method. Most of those were relaxed by a learned potential and then loosely by DFT, which in a few left the potential's cell as it was.", "In our tests the cohesive energies of 22 transition metals missed by 0.4 eV per atom on average, and a compound carries its elements' errors in proportion.", "The formation energy is relative to bcc Cs, hcp Be, hcp Hf and trigonal Te.", "Our list of phases has no other structure of this formula, so none was compared.", "The gap in r²SCAN+rVV10 is typically 20 to 30% too narrow, by our tests."], "structure": {"origin_choice": 2, "cell": {"a": 6.284, "b": 15.083, "c": 27.156}, "sites": [["Cs", "16g", 0.125, 0.125, 0.4468], ["Be", "8a", 0.125, 0.125, 0.125], ["Hf", "8b", 0.125, 0.125, 0.625], ["Te", "32h", 0.1026, 0.2778, 0.3207]], "relaxed_in": "r²SCAN+rVV10", "before_relaxation": {"source": "a calculated one from the Alexandria database", "space_group": "Fddd", "origin_choice": 2, "cell": {"a": 6.284, "b": 15.833, "c": 27.83}, "sites": [["Cs", "16g", 0.125, 0.125, 0.4462], ["Be", "8a", 0.125, 0.125, 0.125], ["Hf", "8b", 0.125, 0.125, 0.625], ["Te", "32h", 0.1005, 0.2813, 0.3218]]}}, "values": {"formation_energy_eV_per_atom": -1.003, "energy_above_hull_meV_per_atom": 32, "cohesive_energy_eV_per_atom": 3.77, "band_gap_eV": 2.08, "gap_is_direct": true, "least_direct_gap_eV": 2.08, "density_g_per_cm3": 4.97, "volume_Å3_per_atom": 40.22, "magnetic_order": "none", "formation_energy_with_spin_orbit_eV_per_atom": -0.999, "band_gap_with_spin_orbit_eV": 2.06, "least_direct_gap_with_spin_orbit_eV": 2.06, "dimensions_of_bonding": 3, "is_polar": false, "nearest_neighbours_Å": {"Be–Te": 2.52, "Hf–Te": 2.69, "Cs–Te": 3.81}, "neighbours": {"Cs": "8 Te at 3.81 to 4.13 Å", "Be": "4 Te at 2.52 Å and 2 Hf at 3.14 Å [BeTe₄ tetrahedron]", "Hf": "4 Te at 2.69 Å and 2 Be at 3.14 Å [HfTe₄ tetrahedron, angles 101 to 114°]", "Te": "1 Be at 2.52 Å, 1 Hf at 2.69 Å and 4 Cs at 3.81 to 4.13 Å"}, "lowest_mixture_of_other_formulas": [{"formula": "Cs2HfTe3", "space_group": "Cmcm", "share_of_atoms": 0.75, "formation_energy_eV_per_atom": -1.227, "structure_is_from": "Alexandria"}, {"formula": "BeTe", "space_group": "F-43m", "share_of_atoms": 0.25, "formation_energy_eV_per_atom": -0.461, "structure_is_from": "the Materials Project"}], "energy_above_that_mixture_meV_per_atom": 32}, "notes_on_the_results": {"notes": ["Through its 4 Te, Be shares edges with 2 Hf. Through its 4 Te, Hf shares edges with 2 Be. That count leaves out Cs.", "No moments survive from a start with parallel spins.", "The band gap is direct, at Γ."], "on_the_method": {"known_error": "On compounds with a large volume per atom in our tests, it missed measured formation enthalpies by 0.06 eV per atom and volumes by 1.7% on average. Its competing phases and elements may have used any of our builds. Put on one zero, their energies agreed within 0.13 meV per atom in nine of ten, but about one magnetic run in fifty ended in another state."}}, "run_times": {"relaxation_and_ground_state": ["The learned potential PET-MAD, first guess at the structure, which DFT may not use (16 atoms): 9 s on 4 vCPUs (AMD EPYC).", "r²SCAN+rVV10 single point, 2 runs (16 atoms): 18 s (15 k-points) and 37 s (20 k-points, spin-polarised) on 4 vCPUs (Intel Xeon).", "r²SCAN+rVV10 relaxation, 2 runs (16 atoms): 9 s (20 k-points, 6 steps) and 15 s (81 k-points, 2 steps) on 16 vCPUs.", "r²SCAN+rVV10 single point with band energies (16 atoms, 20 k-points, bands at 30 k-points): 20 s on 16 vCPUs (Intel Xeon).", "r²SCAN+rVV10 single point with band energies (16 atoms, 20 k-points, bands at 4 k-points): 20 s on 4 vCPUs (Intel Xeon).", "r²SCAN+rVV10+SOC single point with band energies (16 atoms, 15 k-points, bands at 7 k-points): 36 s on 16 vCPUs (Intel Xeon).", "Together these used 27 vCPU-minutes."]}}